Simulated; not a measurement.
{"formula": "LuVO4", "space_group": "I4_1/amd", "property": "the optical frequencies, with the atoms that move in each", "method": {"name": "lattice dynamics at Γ, starting from the crystal as relaxed in PBE0", "program": "our DFT code", "run_in": "PBE0", "as_run": ["Our DFT code calculated the vibrations at Γ by perturbation theory in PBE0, for the relaxed crystal. The force constants come from a coarser k-mesh than usual, and are corrected by the change that r²SCAN shows between the two."], "in_general": "The harmonic frequencies at the zone centre of the primitive cell are calculated in the ground state's own method and magnetic order, for a metal or an insulator. They leave out the longitudinal shift, anharmonicity and the rest of the zone, so they can't show that a crystal is stable. Against 15 or more crystals' measurements, r²SCAN's and HSE06's highest frequency was typically 2 or 3% off, more if soft. Our DFT code gives the force constants, or VASP the forces on displaced atoms, from which our own scripts take them. The scripts impose the crystal's symmetry and the acoustic sum rule, and find the modes."}, "notes": ["Our DFT code calculated the vibrations at Γ by perturbation theory in PBE0, for the relaxed crystal. The force constants come from a coarser k-mesh than usual, and are corrected by the change that r²SCAN shows between the two."], "structure": {"origin_choice": 2, "cell": {"a": 7.035, "c": 6.209}, "sites": [["Lu", "4a", 0, 0.75, 0.125], ["V", "4b", 0, 0.25, 0.375], ["O", "16h", 0, 0.0647, 0.2009]], "relaxed_in": "PBE0", "starting_structure": "a measured one from the Crystallography Open Database"}, "values": {"lowest_optical_vibration_at_Γ_in_cm⁻¹": 106, "highest_vibration_at_Γ_without_the_longitudinal_shift_in_cm⁻¹": 947}, "notes_on_the_results": {"notes": ["Optical vibrations at Γ in cm⁻¹, each with the element that has the largest share of its kinetic energy: 106 (×2, 87% Lu), 108 (100% O), 114 (97% Lu), 163 (×2, 83% O), 177 (×2, 35% Lu), 187 (50% O), 194 (100% O), 242 (×2, 55% O), 244 (×2, 95% O), 266 (52% O), 275 (100% O), 322 (×2, 82% O), 368 (100% O), 386 (100% O), 406 (×2, 87% O), 454 (66% O), 463 (100% O), 500 (79% O), 806 (×2, 67% O), 833 (61% O), 845 (68% O), 866 (×2, 70% O), 928 (100% O), 947 (100% O). In a polar crystal these are the transverse frequencies.", "Each element's frequency in cm⁻¹, if one of its atoms moved in every primitive cell, all in step, with the other atoms held, as a root mean square over sites and directions: Lu 130, V 527 and O 513. The root mean square of all the frequencies at Γ, with the three acoustic ones as zero, is 474 cm⁻¹."]}, "run_times": {"this_calculation": ["Our DFT code, PBE0 DFPT Γ-point phonons with their ground state (12 atoms, 32 k-points): 3.9 min on 16 vCPUs (AMD EPYC).", "Our DFT code, r²SCAN DFPT Γ-point phonons with their ground state (12 atoms, 32 k-points): 27 s on 4 vCPUs (AMD EPYC).", "Our DFT code, r²SCAN DFPT Γ-point phonons with their ground state (12 atoms, 4×4×4 k-mesh): 18 s on 16 vCPUs (Intel Xeon).", "Together these used 69 vCPU-minutes."]}}